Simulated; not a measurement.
{"material": "amorphous Ga₀.₉Zn₀.₁O₁.₄₅ on InGaAs₂", "family": "amorphous insulators on silicon, germanium and other cubic channels", "design": {"channel": "InGaAs2", "host": "Ga", "guest": "Zn", "share": 0.1, "nitrogen": 0}, "what": "one periodic stack of amorphous Ga₀.₉Zn₀.₁O₁.₄₅ and InGaAs₂(001), with two interfaces", "formula": "Ga88In24Zn7As40O115", "method": "A stack is periodic, with two abrupt interfaces on InGaAs₂(001), and has no native oxide, interlayer, hydrogen or fixed charge. Both of the channel's faces end in Ga and In. The insulator has just enough extra anions to take the electrons of the faces' cut bonds. The channel is an unstrained, ordered cell of eight atoms, and not a random alloy. The insulator was melted and quenched between the faces by the learned potential PET-MAD, with every mass set to 25 u, under restraints that keep the channel whole, its back bonds free of anions, the anions apart and the film unpolarised. Then r²SCAN relaxed it for up to about eight steps at one k-point, with the channel's inner planes held, and lined up the two sides by the potentials at their atoms. The insulator's edges are medians over 6 cells of the glass alone, which PET-MAD quenched and r²SCAN relaxed. They are from PBE0 with 1/ε∞ of exact exchange, in one snapshot of PET-MAD's zero-point and 300 K vibrations. The channel's edges are HSE06's at r²SCAN's lattice, with the valence edge raised as spin–orbit coupling raises r²SCAN's. The code is our DFT code, but for the channel's lattice and spin–orbit shift and the glass's ε∞, which are VASP's.", "check_against_measurements": {"summary": "This method failed its check, against internal photoemission from one group on 12 channels and photoemission from seven groups on silicon. Between channels, a change in the insulator's conduction edge over the channel's valence edge was 0.68 eV off (root mean square), where 0.5 was allowed and predicting no change gives 0.70. A change of insulator was 0.69 eV off for electrons, against 0.64, and 0.87 for holes, against 0.92. Without silica, both were about twice as far off as predicting no change. Against internal photoemission, the conduction edges of insulators other than silica lay 0.5 eV too low on silicon, on average, and 0.5 eV too high on germanium. Barriers for holes were 0.7 eV too high on average, and Al₂O₃'s and HfO₂'s on silicon 0.9 to 2.3 eV too high. Nine of the alloy channels weren't compared, SiGe among them. The channel's gap, which the barrier for electrons subtracts, is unchecked, as are the density, the permittivity and the bonds.", "properties": {}}, "caveats": ["The potential feels no long-range field, and it sets where the ions near the interface end up, and so the interface's dipole. Melting eight pairs again in r²SCAN moved their mean barriers by up to 0.7 eV, and the standard errors leave that out.", "A stack has a gap if r²SCAN gives it over 0.3 eV at its one k-point. The others are averaged in, and the mean is unsound if they are the majority.", "By our own rule, a cell is partly crystallised if its cations' strongest Bragg peak is over half a perfect crystal's. Glassy ones have 0.15 to 0.4 of it, and some lie between.", "The hybrid's gaps of these glasses can miss those of real films by about 2 eV either way. Silica's is 9.9 eV against a measured 8.9 (Afanas'ev and Stesmans, 2000)."], "this_stack": {"electron_barrier_ev": 0.438, "hole_barrier_ev": 3.58, "r2scan_gap_at_one_k_point_ev": 0.955}, "mean_of_all_stacks": {"electron_barrier_ev": 0.676, "hole_barrier_ev": 3.341, "percent_with_a_gap": 100.0}, "partly_crystallised": false, "strongest_bragg_peak_of_the_cations": 0.131, "mean_atom_of_the_channel_faces": {"bonds_to_insulator_anions": 2.25, "bonds_to_insulator_cations": 0.312, "bonds_along_the_face": 0.0, "share_with_under_four_bonds": 0.0}, "largest_force_left_ev_angstrom": 0.078, "quench_ps": 14.4, "structure_from_learned_potential": {"lattice_angstrom": [[11.782, 0.0, 0.0], [0.0, 11.782, 0.0], [0.0, 0.0, 34.764]], "sites_fractional": [["Ga", 0.0048, 0.9975, 0.4276], ["In", 0.2751, 0.252, 0.4187], ["Ga", 0.0079, 0.5104, 0.4205], ["In", 0.2322, 0.7511, 0.4177], ["Ga", 0.5359, 0.0202, 0.4249], ["In", 0.7571, 0.2423, 0.4312], ["Ga", 0.4853, 0.4818, 0.4149], ["In", 0.7756, 0.779, 0.4258], ["As", 0.1141, 0.3669, 0.3812], ["As", 0.4036, 0.1224, 0.3793], ["As", 0.108, 0.8822, 0.3781], ["As", 0.3891, 0.6364, 0.3797], ["As", 0.6251, 0.3668, 0.3812], ["As", 0.8943, 0.1313, 0.3847], ["As", 0.6209, 0.8754, 0.3827], ["As", 0.8886, 0.6372, 0.381], ["Ga", 0.9998, 0.2485, 0.3387], ["In", 0.2542, 0.0034, 0.339], ["Ga", 0.0003, 0.753, 0.3368], ["In", 0.251, 0.501, 0.3402], ["Ga", 0.5066, 0.2551, 0.3371], ["In", 0.7562, 0.0061, 0.3411], ["Ga", 0.5054, 0.7551, 0.3383], ["In", 0.7519, 0.5043, 0.3403], ["As", 0.1151, 0.125, 0.2965], ["As", 0.385, 0.375, 0.2965], ["As", 0.1151, 0.625, 0.2965], ["As", 0.385, 0.875, 0.2965], ["As", 0.6151, 0.125, 0.2965], ["As", 0.885, 0.375, 0.2965], ["As", 0.6151, 0.625, 0.2965], ["As", 0.885, 0.875, 0.2965], ["Ga", 0.0, 0.0, 0.2542], ["In", 0.25, 0.25, 0.2542], ["Ga", 0.0, 0.5, 0.2542], ["In", 0.25, 0.75, 0.2542], ["Ga", 0.5, 0.0, 0.2542], ["In", 0.75, 0.25, 0.2542], ["Ga", 0.5, 0.5, 0.2542], ["In", 0.75, 0.75, 0.2542], ["As", 0.1151, 0.375, 0.2118], ["As", 0.385, 0.125, 0.2118], ["As", 0.1151, 0.875, 0.2118], ["As", 0.385, 0.625, 0.2118], ["As", 0.6151, 0.375, 0.2118], ["As", 0.885, 0.125, 0.2118], ["As", 0.6151, 0.875, 0.2118], ["As", 0.885, 0.625, 0.2118], ["Ga", 0.0, 0.25, 0.1694], ["In", 0.25, 0.0, 0.1694], ["Ga", 0.0, 0.75, 0.1694], ["In", 0.25, 0.5, 0.1694], ["Ga", 0.5, 0.25, 0.1694], ["In", 0.75, 0.0, 0.1694], ["Ga", 0.5, 0.75, 0.1694], ["In", 0.75, 0.5, 0.1694], ["As", 0.1151, 0.125, 0.1271], ["As", 0.385, 0.375, 0.1271], ["As", 0.1151, 0.625, 0.1271], ["As", 0.385, 0.875, 0.1271], ["As", 0.6151, 0.125, 0.1271], ["As", 0.885, 0.375, 0.1271], ["As", 0.6151, 0.625, 0.1271], ["As", 0.885, 0.875, 0.1271], ["Ga", 0.0028, 0.999, 0.0877], ["In", 0.2505, 0.2528, 0.083], ["Ga", 0.9974, 0.4994, 0.0839], ["In", 0.2605, 0.7397, 0.0839], ["Ga", 0.5081, 0.9931, 0.0854], ["In", 0.7548, 0.2503, 0.0837], ["Ga", 0.5021, 0.495, 0.0829], ["In", 0.7446, 0.7539, 0.082], ["As", 0.112, 0.38, 0.0379], ["As", 0.3959, 0.1217, 0.048], ["As", 0.1264, 0.8817, 0.0493], ["As", 0.3801, 0.6109, 0.035], ["As", 0.6365, 0.3903, 0.0416], ["As", 0.8952, 0.1193, 0.043], ["As", 0.6134, 0.8788, 0.0365], ["As", 0.8871, 0.6278, 0.0412], ["Ga", 0.0398, 0.2112, 0.0021], ["In", 0.2625, 0.001, 0.0045], ["Ga", 0.9977, 0.7769, 0.008], ["In", 0.1934, 0.5358, 0.9894], ["Ga", 0.5295, 0.2368, 0.0103], ["In", 0.7682, 0.0062, 0.995], ["Ga", 0.5102, 0.7279, 0.9943], ["In", 0.7413, 0.5438, 0.991], ["O", 0.3455, 0.5476, 0.5924], ["O", 0.8878, 0.4576, 0.449], ["O", 0.217, 0.3883, 0.547], ["O", 0.1311, 0.4827, 0.7146], ["O", 0.4389, 0.231, 0.6685], ["O", 0.6139, 0.5378, 0.7217], ["O", 0.7067, 0.2392, 0.5482], ["O", 0.1382, 0.9349, 0.9605], ["Ga", 0.3799, 0.8183, 0.7451], ["O", 0.2558, 0.8139, 0.9046], ["O", 0.8359, 0.1752, 0.4838], ["Ga", 0.8405, 0.8989, 0.4989], ["O", 0.8644, 0.5087, 0.7362], ["Ga", 0.7059, 0.992, 0.8914], ["Ga", 0.1874, 0.2877, 0.5076], ["Ga", 0.1413, 0.7944, 0.9385], ["O", 0.0326, 0.719, 0.6008], ["O", 0.2185, 0.6918, 0.8146], ["O", 0.2162, 0.0635, 0.8961], ["O", 0.5023, 0.3878, 0.5394], ["O", 0.7841, 0.8513, 0.8936], ["O", 0.6603, 0.2607, 0.8127], ["O", 0.4479, 0.0241, 0.6271], ["Ga", 0.78, 0.8616, 0.5852], ["O", 0.381, 0.4704, 0.7035], ["Ga", 0.1265, 0.802, 0.7883], ["O", 0.2931, 0.0009, 0.5204], ["O", 0.1612, 0.8926, 0.8316], ["Ga", 0.7341, 0.1214, 0.822], ["Ga", 0.0859, 0.3899, 0.898], ["Ga", 0.4157, 0.6754, 0.575], ["Zn", 0.6168, 0.3383, 0.8581], ["Ga", 0.5509, 0.1326, 0.6495], ["Ga", 0.331, 0.9567, 0.9082], ["O", 0.5046, 0.9127, 0.545], ["O", 0.8906, 0.8507, 0.5471], ["Ga", 0.4563, 0.6506, 0.9071], ["O", 0.7422, 0.4406, 0.8658], ["O", 0.2451, 0.1154, 0.6566], ["Ga", 0.3905, 0.3116, 0.7097], ["O", 0.8372, 0.5766, 0.9347], ["Ga", 0.711, 0.538, 0.9059], ["O", 0.2419, 0.2609, 0.7189], ["Ga", 0.8762, 0.2398, 0.6686], ["Ga", 0.7828, 0.0986, 0.7372], ["O", 0.7179, 0.5157, 0.5149], ["Zn", 0.6585, 0.782, 0.9261], ["O", 0.8326, 0.9741, 0.7099], ["Ga", 0.2796, 0.7951, 0.8521], ["O", 0.0135, 0.7946, 0.6914], ["Ga", 0.0766, 0.4839, 0.532], ["Ga", 0.2436, 0.5001, 0.4576], ["Ga", 0.1198, 0.0787, 0.9392], ["O", 0.094, 0.5001, 0.9379], ["O", 0.22, 0.8219, 0.7446], ["Ga", 0.359, 0.4058, 0.8815], ["Ga", 0.3511, 0.3098, 0.8009], ["O", 0.0888, 0.1356, 0.8245], ["Zn", 0.5293, 0.0292, 0.9597], ["O", 0.8249, 0.1179, 0.64], ["O", 0.3982, 0.9555, 0.7105], ["O", 0.6538, 0.6916, 0.9758], ["O", 0.0934, 0.0254, 0.7126], ["O", 0.8508, 0.1036, 0.7864], ["O", 0.3469, 0.4154, 0.4303], ["O", 0.5282, 0.6152, 0.5435], ["Ga", 0.6008, 0.4192, 0.4992], ["Ga", 0.4731, 0.6366, 0.4926], ["O", 0.1561, 0.2198, 0.5987], ["O", 0.1394, 0.5989, 0.4352], ["O", 0.8097, 0.0365, 0.9368], ["Ga", 0.9823, 0.1963, 0.7962], ["O", 0.7744, 0.7509, 0.7222], ["O", 0.7171, 0.9833, 0.5163], ["O", 0.5197, 0.1469, 0.5239], ["O", 0.4585, 0.3172, 0.7575], ["Zn", 0.9897, 0.5473, 0.7038], ["O", 0.4397, 0.3072, 0.9751], ["O", 0.1761, 0.1467, 0.9857], ["O", 0.6247, 0.0172, 0.8393], ["O", 0.6323, 0.0437, 0.6829], ["O", 0.3356, 0.7663, 0.5426], ["Ga", 0.3624, 0.4162, 0.5652], ["Ga", 0.0057, 0.7366, 0.5482], ["O", 0.9571, 0.6067, 0.5203], ["O", 0.8951, 0.9041, 0.4495], ["O", 0.2312, 0.632, 0.6537], ["Ga", 0.1126, 0.0218, 0.8568], ["O", 0.6191, 0.2144, 0.6125], ["O", 0.9105, 0.5963, 0.6596], ["O", 0.7436, 0.7762, 0.4844], ["O", 0.3967, 0.2735, 0.5878], ["Zn", 0.16, 0.6027, 0.6032], ["O", 0.0826, 0.9829, 0.5595], ["O", 0.9584, 0.2911, 0.8883], ["Ga", 0.5473, 0.248, 0.5643], ["Ga", 0.2466, 0.496, 0.678], ["O", 0.1172, 0.6982, 0.9798], ["O", 0.6546, 0.0948, 0.4462], ["O", 0.4267, 0.1607, 0.8096], ["O", 0.998, 0.0107, 0.897], ["O", 0.3971, 0.4452, 0.8299], ["Ga", 0.5195, 0.9127, 0.5969], ["O", 0.7842, 0.1269, 0.8722], ["Ga", 0.0912, 0.336, 0.625], ["O", 0.9421, 0.393, 0.5291], ["O", 0.9005, 0.8603, 0.9764], ["O", 0.0333, 0.2574, 0.6684], ["O", 0.5112, 0.783, 0.4835], ["Ga", 0.3507, 0.595, 0.8141], ["Ga", 0.1392, 0.9635, 0.5109], ["Ga", 0.7773, 0.2137, 0.5963], ["O", 0.0741, 0.1934, 0.52], ["O", 0.3234, 0.5857, 0.4924], ["O", 0.0107, 0.754, 0.9112], ["O", 0.6696, 0.9522, 0.6094], ["O", 0.4946, 0.3233, 0.8913], ["Ga", 0.3896, 0.1075, 0.4988], ["O", 0.2813, 0.8023, 0.4705], ["Ga", 0.9003, 0.8371, 0.7294], ["O", 0.0973, 0.8062, 0.5118], ["O", 0.4129, 0.6529, 0.7699], ["O", 0.9934, 0.5042, 0.8715], ["Ga", 0.5083, 0.3925, 0.9408], ["O", 0.678, 0.7677, 0.5606], ["Ga", 0.1458, 0.356, 0.7474], ["O", 0.2364, 0.3741, 0.6446], ["O", 0.8377, 0.3423, 0.6293], ["Ga", 0.9024, 0.1464, 0.9085], ["Ga", 0.3385, 0.9947, 0.6644], ["Ga", 0.0654, 0.1263, 0.5707], ["Ga", 0.7631, 0.9808, 0.6581], ["Ga", 0.9085, 0.8864, 0.923], ["O", 0.2197, 0.3789, 0.7912], ["O", 0.402, 0.5058, 0.9211], ["O", 0.3879, 0.6748, 0.8593], ["O", 0.6102, 0.6493, 0.8941], ["Ga", 0.1416, 0.8837, 0.702], ["O", 0.4241, 0.7233, 0.7015], ["O", 0.0362, 0.4677, 0.6046], ["Ga", 0.3069, 0.2339, 0.6281], ["Ga", 0.6856, 0.6115, 0.5559], ["O", 0.1306, 0.4162, 0.481], ["Ga", 0.9196, 0.2399, 0.521], ["O", 0.999, 0.1813, 0.9501], ["O", 0.473, 0.906, 0.7778], ["Zn", 0.8689, 0.3557, 0.7529], ["O", 0.0215, 0.2633, 0.7489], ["O", 0.1079, 0.0259, 0.4637], ["O", 0.4455, 0.7738, 0.6165], ["Ga", 0.8643, 0.5004, 0.4983], ["Ga", 0.3894, 0.8783, 0.5039], ["O", 0.651, 0.4502, 0.9457], ["O", 0.541, 0.5253, 0.4633], ["Ga", 0.5504, 0.2107, 0.78], ["O", 0.2225, 0.3419, 0.8835], ["Ga", 0.9808, 0.5984, 0.9158], ["Ga", 0.1389, 0.1593, 0.6945], ["Zn", 0.5434, 0.9908, 0.7297], ["O", 0.3855, 0.9257, 0.8583], ["Ga", 0.6242, 0.8476, 0.5157], ["Ga", 0.3422, 0.7435, 0.657], ["O", 0.7726, 0.5737, 0.5954], ["Ga", 0.9519, 0.7445, 0.6445], ["O", 0.4392, 0.9955, 0.465], ["O", 0.2446, 0.8679, 0.6602], ["O", 0.6346, 0.0971, 0.7585], ["O", 0.8444, 0.8549, 0.6342], ["Ga", 0.4712, 0.5871, 0.7256], ["Ga", 0.888, 0.395, 0.8549], ["Ga", 0.476, 0.9942, 0.8221], ["O", 0.9836, 0.8187, 0.7724], ["O", 0.9154, 0.1802, 0.571], ["O", 0.6231, 0.1291, 0.9864], ["O", 0.3016, 0.2252, 0.4791], ["O", 0.44, 0.7463, 0.9477], ["Ga", 0.2238, 0.7087, 0.511], ["O", 0.899, 0.3292, 0.8079], ["O", 0.6455, 0.296, 0.4745], ["Ga", 0.8807, 0.4934, 0.6183], ["O", 0.587, 0.937, 0.9198], ["Ga", 0.6765, 0.142, 0.5013], ["Ga", 0.7473, 0.6047, 0.7258], ["O", 0.1521, 0.6134, 0.5474], ["O", 0.3738, 0.9973, 0.9559], ["O", 0.8069, 0.2409, 0.7159]]}, "structure_after_r2scan": {"lattice_angstrom": [[11.782, 0.0, 0.0], [0.0, 11.782, 0.0], [0.0, 0.0, 34.764]], "sites_fractional": [["Ga", 0.9972, 0.9903, 0.4285], ["In", 0.2666, 0.2483, 0.4186], ["Ga", 0.9994, 0.5078, 0.4209], ["In", 0.2264, 0.7436, 0.4184], ["Ga", 0.5254, 0.0126, 0.4255], ["In", 0.7451, 0.2325, 0.432], ["Ga", 0.4771, 0.4772, 0.4156], ["In", 0.7693, 0.7751, 0.4264], ["As", 0.1069, 0.3637, 0.3817], ["As", 0.3991, 0.1209, 0.3799], ["As", 0.1042, 0.8782, 0.3791], ["As", 0.3848, 0.6326, 0.3801], ["As", 0.619, 0.3633, 0.3824], ["As", 0.8894, 0.1279, 0.3857], ["As", 0.6145, 0.8703, 0.3833], ["As", 0.8838, 0.6362, 0.3812], ["Ga", 0.9947, 0.2441, 0.3385], ["In", 0.2509, 0.0003, 0.3397], ["Ga", 0.9983, 0.7507, 0.3369], ["In", 0.2465, 0.4965, 0.3404], ["Ga", 0.5033, 0.2524, 0.3373], ["In", 0.7522, 0.002, 0.3418], ["Ga", 0.5021, 0.7516, 0.338], ["In", 0.7479, 0.5002, 0.3409], ["As", 0.1151, 0.125, 0.2965], ["As", 0.385, 0.375, 0.2965], ["As", 0.1151, 0.625, 0.2965], ["As", 0.385, 0.875, 0.2965], ["As", 0.6151, 0.125, 0.2965], ["As", 0.885, 0.375, 0.2965], ["As", 0.6151, 0.625, 0.2965], ["As", 0.885, 0.875, 0.2965], ["Ga", 0.0, 0.0, 0.2542], ["In", 0.25, 0.25, 0.2542], ["Ga", 0.0, 0.5, 0.2542], ["In", 0.25, 0.75, 0.2542], ["Ga", 0.5, 0.0, 0.2542], ["In", 0.75, 0.25, 0.2542], ["Ga", 0.5, 0.5, 0.2542], ["In", 0.75, 0.75, 0.2542], ["As", 0.1151, 0.375, 0.2118], ["As", 0.385, 0.125, 0.2118], ["As", 0.1151, 0.875, 0.2118], ["As", 0.385, 0.625, 0.2118], ["As", 0.6151, 0.375, 0.2118], ["As", 0.885, 0.125, 0.2118], ["As", 0.6151, 0.875, 0.2118], ["As", 0.885, 0.625, 0.2118], ["Ga", 0.0, 0.25, 0.1694], ["In", 0.25, 0.0, 0.1694], ["Ga", 0.0, 0.75, 0.1694], ["In", 0.25, 0.5, 0.1694], ["Ga", 0.5, 0.25, 0.1694], ["In", 0.75, 0.0, 0.1694], ["Ga", 0.5, 0.75, 0.1694], ["In", 0.75, 0.5, 0.1694], ["As", 0.1151, 0.125, 0.1271], ["As", 0.385, 0.375, 0.1271], ["As", 0.1151, 0.625, 0.1271], ["As", 0.385, 0.875, 0.1271], ["As", 0.6151, 0.125, 0.1271], ["As", 0.885, 0.375, 0.1271], ["As", 0.6151, 0.625, 0.1271], ["As", 0.885, 0.875, 0.1271], ["Ga", 0.0006, 0.0005, 0.0877], ["In", 0.2473, 0.2555, 0.0834], ["Ga", 0.9959, 0.5003, 0.0841], ["In", 0.2595, 0.7393, 0.0841], ["Ga", 0.5049, 0.9953, 0.0856], ["In", 0.7527, 0.2518, 0.0842], ["Ga", 0.4993, 0.4971, 0.0828], ["In", 0.7432, 0.754, 0.0824], ["As", 0.1066, 0.378, 0.0379], ["As", 0.389, 0.1212, 0.0483], ["As", 0.1202, 0.8782, 0.0499], ["As", 0.3731, 0.6077, 0.0345], ["As", 0.6311, 0.3884, 0.0417], ["As", 0.889, 0.118, 0.0433], ["As", 0.608, 0.8777, 0.0373], ["As", 0.881, 0.6243, 0.0412], ["Ga", 0.0317, 0.2097, 0.0023], ["In", 0.2535, 0.9985, 0.0057], ["Ga", 0.9891, 0.7745, 0.009], ["In", 0.1856, 0.5325, 0.9895], ["Ga", 0.5213, 0.2359, 0.0111], ["In", 0.758, 0.0051, 0.9965], ["Ga", 0.5025, 0.7275, 0.9953], ["In", 0.7314, 0.5408, 0.9914], ["O", 0.332, 0.5354, 0.5941], ["O", 0.8802, 0.455, 0.45], ["O", 0.2033, 0.3776, 0.548], ["O", 0.1111, 0.4696, 0.7156], ["O", 0.4221, 0.2191, 0.6701], ["O", 0.5936, 0.5277, 0.7266], ["O", 0.6924, 0.2298, 0.5497], ["O", 0.1264, 0.9303, 0.9612], ["Ga", 0.3615, 0.809, 0.746], ["O", 0.2428, 0.8069, 0.9057], ["O", 0.8228, 0.1663, 0.4856], ["Ga", 0.8285, 0.8942, 0.4999], ["O", 0.8451, 0.4959, 0.7381], ["Ga", 0.6926, 0.9878, 0.8931], ["Ga", 0.1746, 0.2787, 0.5077], ["Ga", 0.1277, 0.7898, 0.9396], ["O", 0.016, 0.7073, 0.602], ["O", 0.2, 0.6824, 0.8163], ["O", 0.2022, 0.0557, 0.8965], ["O", 0.4892, 0.3777, 0.5408], ["O", 0.7694, 0.8467, 0.8952], ["O", 0.6413, 0.2534, 0.814], ["O", 0.4318, 0.0115, 0.6281], ["Ga", 0.7658, 0.8519, 0.5862], ["O", 0.3609, 0.4589, 0.7053], ["Ga", 0.109, 0.793, 0.7903], ["O", 0.2822, 0.9917, 0.5215], ["O", 0.1445, 0.8842, 0.833], ["Ga", 0.7165, 0.1153, 0.8233], ["Ga", 0.0697, 0.385, 0.899], ["Ga", 0.3999, 0.6639, 0.5762], ["Zn", 0.6016, 0.3341, 0.8592], ["Ga", 0.5334, 0.1211, 0.6507], ["Ga", 0.3184, 0.9499, 0.9092], ["O", 0.493, 0.9022, 0.5463], ["O", 0.8778, 0.845, 0.5485], ["Ga", 0.4426, 0.6462, 0.9078], ["O", 0.7271, 0.4355, 0.8663], ["O", 0.2296, 0.1034, 0.6575], ["Ga", 0.3709, 0.2997, 0.7108], ["O", 0.8241, 0.5713, 0.9349], ["Ga", 0.697, 0.5349, 0.9062], ["O", 0.2231, 0.2472, 0.7202], ["Ga", 0.8593, 0.2267, 0.6698], ["Ga", 0.7618, 0.087, 0.7381], ["O", 0.7054, 0.5043, 0.5169], ["Zn", 0.6414, 0.7788, 0.927], ["O", 0.813, 0.9613, 0.7115], ["Ga", 0.2637, 0.7878, 0.8533], ["O", 0.9956, 0.7815, 0.6927], ["Ga", 0.0649, 0.4751, 0.5311], ["Ga", 0.2344, 0.493, 0.4582], ["Ga", 0.1087, 0.0738, 0.9402], ["O", 0.0788, 0.4956, 0.9386], ["O", 0.2021, 0.8114, 0.7462], ["Ga", 0.3431, 0.3994, 0.8832], ["Ga", 0.3309, 0.2997, 0.8026], ["O", 0.0708, 0.1255, 0.825], ["Zn", 0.5166, 0.0305, 0.9608], ["O", 0.8079, 0.1048, 0.6413], ["O", 0.3799, 0.9438, 0.711], ["O", 0.6441, 0.6883, 0.9761], ["O", 0.0773, 0.0121, 0.7133], ["O", 0.8307, 0.0944, 0.7871], ["O", 0.3388, 0.4098, 0.4311], ["O", 0.5142, 0.605, 0.5453], ["Ga", 0.5875, 0.4092, 0.5003], ["Ga", 0.461, 0.6267, 0.494], ["O", 0.1415, 0.2083, 0.5998], ["O", 0.1313, 0.5941, 0.4368], ["O", 0.7959, 0.0338, 0.9378], ["Ga", 0.963, 0.1857, 0.7973], ["O", 0.7583, 0.7372, 0.7249], ["O", 0.704, 0.9756, 0.5182], ["O", 0.5059, 0.1381, 0.5244], ["O", 0.4366, 0.3062, 0.7589], ["Zn", 0.97, 0.5367, 0.7058], ["O", 0.4274, 0.3061, 0.9769], ["O", 0.1663, 0.1426, 0.9862], ["O", 0.6081, 0.0104, 0.8401], ["O", 0.6145, 0.0316, 0.6843], ["O", 0.3208, 0.7577, 0.5446], ["Ga", 0.3485, 0.4056, 0.566], ["Ga", 0.9913, 0.7294, 0.5491], ["O", 0.9432, 0.6004, 0.5214], ["O", 0.8853, 0.9, 0.4508], ["O", 0.2133, 0.6199, 0.6549], ["Ga", 0.0967, 0.014, 0.8581], ["O", 0.603, 0.2004, 0.6135], ["O", 0.8924, 0.5844, 0.6613], ["O", 0.7334, 0.7707, 0.4851], ["O", 0.382, 0.263, 0.5891], ["Zn", 0.1436, 0.5901, 0.604], ["O", 0.0731, 0.9736, 0.5604], ["O", 0.9431, 0.2856, 0.8891], ["Ga", 0.5324, 0.2369, 0.5652], ["Ga", 0.2273, 0.4838, 0.6791], ["O", 0.1083, 0.694, 0.9809], ["O", 0.6444, 0.0854, 0.4475], ["O", 0.4084, 0.1526, 0.8117], ["O", 0.9833, 0.0045, 0.8979], ["O", 0.376, 0.4363, 0.831], ["Ga", 0.5038, 0.9005, 0.5979], ["O", 0.7704, 0.1209, 0.8728], ["Ga", 0.0746, 0.3229, 0.6261], ["O", 0.9294, 0.3865, 0.53], ["O", 0.8912, 0.858, 0.9775], ["O", 0.0163, 0.2425, 0.6693], ["O", 0.4997, 0.7728, 0.4853], ["Ga", 0.332, 0.5867, 0.8159], ["Ga", 0.1289, 0.9532, 0.5117], ["Ga", 0.7619, 0.2014, 0.5974], ["O", 0.0596, 0.1873, 0.5211], ["O", 0.3115, 0.5761, 0.4944], ["O", 0.9972, 0.749, 0.9122], ["O", 0.6535, 0.9389, 0.6111], ["O", 0.4796, 0.3196, 0.8926], ["Ga", 0.3766, 0.098, 0.4987], ["O", 0.2697, 0.7937, 0.4723], ["Ga", 0.8829, 0.8257, 0.7308], ["O", 0.085, 0.7968, 0.5132], ["O", 0.3931, 0.6433, 0.7715], ["O", 0.9784, 0.4982, 0.8716], ["Ga", 0.4941, 0.3904, 0.942], ["O", 0.6665, 0.7565, 0.5615], ["Ga", 0.1263, 0.3428, 0.7481], ["O", 0.2193, 0.3607, 0.6464], ["O", 0.8198, 0.3301, 0.6312], ["Ga", 0.889, 0.1412, 0.9096], ["Ga", 0.3207, 0.981, 0.6644], ["Ga", 0.0511, 0.1166, 0.5708], ["Ga", 0.7451, 0.968, 0.6592], ["Ga", 0.8952, 0.8808, 0.9242], ["O", 0.198, 0.3643, 0.7925], ["O", 0.3857, 0.5023, 0.9221], ["O", 0.372, 0.6673, 0.8602], ["O", 0.5956, 0.6453, 0.8941], ["Ga", 0.1241, 0.8699, 0.7031], ["O", 0.4053, 0.7111, 0.7029], ["O", 0.0198, 0.4563, 0.608], ["Ga", 0.2902, 0.2222, 0.6285], ["Ga", 0.6711, 0.6004, 0.5575], ["O", 0.1203, 0.4091, 0.4816], ["Ga", 0.9051, 0.2333, 0.5224], ["O", 0.9876, 0.1757, 0.9508], ["O", 0.4542, 0.8977, 0.7787], ["Zn", 0.8487, 0.3424, 0.7542], ["O", 0.0015, 0.2514, 0.7498], ["O", 0.0974, 0.0199, 0.4655], ["O", 0.4295, 0.7623, 0.618], ["Ga", 0.8512, 0.4947, 0.499], ["Ga", 0.3781, 0.8689, 0.5052], ["O", 0.6363, 0.4483, 0.9459], ["O", 0.53, 0.5165, 0.4649], ["Ga", 0.5311, 0.2028, 0.7816], ["O", 0.2067, 0.3355, 0.8853], ["Ga", 0.9672, 0.5936, 0.916], ["Ga", 0.1222, 0.1456, 0.6949], ["Zn", 0.5233, 0.9819, 0.7307], ["O", 0.3701, 0.9175, 0.859], ["Ga", 0.6133, 0.8381, 0.5166], ["Ga", 0.3255, 0.7302, 0.6578], ["O", 0.7558, 0.5615, 0.5975], ["Ga", 0.9348, 0.7314, 0.6456], ["O", 0.4288, 0.9857, 0.4659], ["O", 0.2272, 0.854, 0.6615], ["O", 0.6137, 0.0895, 0.7591], ["O", 0.8277, 0.8421, 0.6357], ["Ga", 0.4502, 0.5757, 0.7276], ["Ga", 0.8725, 0.3887, 0.8556], ["Ga", 0.4602, 0.9858, 0.8232], ["O", 0.9669, 0.8086, 0.7736], ["O", 0.9016, 0.1722, 0.5726], ["O", 0.6138, 0.128, 0.9869], ["O", 0.2891, 0.2164, 0.4794], ["O", 0.4321, 0.7431, 0.9482], ["Ga", 0.2112, 0.6995, 0.5123], ["O", 0.8797, 0.3182, 0.8092], ["O", 0.6334, 0.2866, 0.4758], ["Ga", 0.8639, 0.4808, 0.62], ["O", 0.572, 0.9356, 0.9207], ["Ga", 0.6632, 0.1334, 0.5022], ["Ga", 0.7279, 0.5922, 0.729], ["O", 0.1387, 0.6028, 0.5486], ["O", 0.3622, 0.9949, 0.9563], ["O", 0.7878, 0.2287, 0.7168]]}, "definitions": "The barrier for holes is the channel's valence edge less the insulator's, and that for electrons is the insulator's conduction edge less the channel's. By our own rule, the glass's valence edge passes over one filled level for every 20 anions, which in oxides usually puts it 0.2 to 0.7 eV under the highest, and with nitrogen can put it further. Its conduction edge passes over up to as many empty levels that are spread over fewer than ten atoms.", "run_times": ["r²SCAN and HSE06 on the channel's crystal in our DFT code (8 atoms): 279 s on 16 vCPUs (AMD EPYC).", "melt, quench and vibrations of the glass with PET-MAD, 6 runs (125 atoms): 3,439 to 6,053 s each on 4 vCPUs (AMD EPYC).", "r²SCAN relaxation of the glass in our DFT code, 6 runs (125 atoms): 181 to 2,548 s each on 16 vCPUs (AMD EPYC, Intel Xeon).", "levels of the glass in our DFT code, once with HSE06 and twice with dielectric-dependent PBE0, 6 runs (125 atoms): 420 to 865 s each on 16 vCPUs (AMD EPYC, Intel Xeon).", "melt and quench of the insulator on the channel with PET-MAD, 10 runs (274 atoms): 1,322 to 1,615 s each on 16 vCPUs (AMD EPYC).", "r²SCAN relaxation of the stack in our DFT code, 10 runs (274 atoms): 302 to 954 s each on 16 vCPUs (AMD EPYC, Intel Xeon)."]}